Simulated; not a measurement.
{"formula": "YIrF6", "space_group": "R-3", "property": "point defect", "of": {"defect": "interstitial H"}, "method": {"name": "HSE06 supercell at one k-point, with the atoms held where r²SCAN left them after a search in PBEsol, and corrected for its size", "program": "VASP 6.6.1, with our DFT code for the band gap and the permittivities, and pydefect 0.10.1 for the correction", "known_error": "Hydrogen's levels were 0.09 eV from measured ones on average in eight semiconductors, though in wide gaps it came out deep where a shallow state is also seen."}, "notes": ["Charges from +1 to −1 were calculated, in a supercell of 48 atoms whose images lie 9.5 Å apart. There, at one mean-value k-point, away from Γ, VASP relaxed eleven defect structures with PBEsol, and then, with r²SCAN, the best at each charge that the defect held. A relaxation stops, often at its first step in the second functional, once it is predicted to gain under 4 meV more in the first or 8 meV in the second, and that gain is counted. One that runs out of steps may have up to 50 meV left. The size correction (after Kumagai and Oba) uses a static permittivity of 5.2 to 5.7 by axis.", "Only its likeliest places were calculated, so a lower one may have been missed. Only the nearest neighbours are listed, so longer bonds may be left out.", "In such a compound of Ir, HSE06's gap may be too wide as well as too narrow, and the levels' depths err with it.", "The remaining notes are on the crystal's structure and ground state.", "In our tests on compounds of Rh, Ir, Pd, Pt or Au with oxygen or a halogen, the gap in r²SCAN was typically 30 to 50% narrower than HSE06's, which may itself be too wide.", "With spin–orbit coupling a gap in r²SCAN is usually too narrow, so it needn't be nearer the real one than the gap without."], "caution": "Some of these results are doubtful; see the notes after them.", "structure": {"cell": {"a": 5.279, "c": 14.838}, "sites": [["Y", "3a", 0, 0, 0], ["Ir", "3b", 0, 0, 0.5], ["F", "18f", 0.0193, 0.3719, 0.2474]], "relaxed_in": "r²SCAN", "starting_structure": "a calculated one from the Alexandria database"}, "values": {"host_band_gap_eV": 4.5, "stable_charges": [1, -1], "transition_levels": [{"charges": "+1/-1", "above_valence_band_eV": 1.76, "below_conduction_band_eV": 2.74}]}, "ground_state": {"method": "r²SCAN", "program": "our DFT code", "energy_above_hull_meV_per_atom": 73, "magnetic_order": "none"}, "notes_on_the_results": {"notes": ["VASP then ran HSE06 on three of the defect's structures and on the perfect cell, with the atoms held. Those are the states that were stable in r²SCAN or might become so, and the hybrid hasn't tested any other charge. The valence-band top is the perfect cell's highest level, moved by r²SCAN's step from its k-point to the true top, and the gap of 4.5 eV is HSE06's by our DFT code. These values leave out spin–orbit coupling, which narrows the ground state's gap by 0.36 eV.", "As the Fermi level rises through the gap, the defect's charge goes from +1 to −1. (+1/−1) lies 1.76 eV above the valence-band top and 2.74 eV below the conduction-band bottom. It takes more than one electron at once (negative U), and there the charge 0 lies 0.54 eV higher.", "Counting from the valence-band top, the study from r²SCAN's energies, in the same gap, has (+1/−1) at 1.55 eV.", "At a charge of +1, it has 2 F at 1.12 to 1.19 Å. At a charge of −1, it has 1 Ir at 1.51 Å, and one F atom has moved 1.5 Å away from it.", "At a charge of −1 at least one starting structure didn't settle, or rearranged the whole cell, and is left out."]}, "run_times": {"this_property": ["Our DFT code, r²SCAN single point (8 atoms, 98 k-points): 5 s on 4 vCPUs (AMD EPYC).", "Our DFT code, HSE06 single point with band energies (8 atoms, 98 k-points, bands at 3 k-points): 31 s on 16 vCPUs (AMD EPYC).", "Our DFT code, r²SCAN single point with band energies (8 atoms, 196 k-points, bands at 4 k-points): 7 s on 4 vCPUs (AMD EPYC).", "Our DFT code, r²SCAN DFPT Γ-point phonons, permittivity and Born charges with their ground state (8 atoms, 5×5×5 k-mesh, further k-points of its own for the field's response): 17 s on 16 vCPUs (AMD EPYC).", "pydefect, finite-size charge corrections, 13 runs: 2 to 4 s each on 4 vCPUs (AMD EPYC), summing to 36 s.", "Its runs, timed or not, include those on the perfect crystal, and the semilocal search for the defect's structures."]}}